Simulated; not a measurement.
{"formula": "FeBi2", "space_group": "I4/mcm", "property": "altermagnetism and spin splitting", "method": {"name": "r²SCAN", "program": "dft", "known_error": "Its classing of a given order agreed with a second analysis for all 137 antiferromagnets in our tests, so it is as sure as the calculated order and structure."}, "notes": ["The values leave out spin–orbit coupling.", "The remaining notes are on the crystal's structure and ground state.", "r²SCAN can give a metal moments that are too large, or that the real one lacks, and can choose the wrong order."], "caution": "The crystal's structure or ground state is in some doubt; see the notes after the results.", "values": {"is_altermagnet": false, "largest_spin_moment_within_a_sphere_μB": 2.98}, "structure": {"cell": {"a": 7.178, "c": 5.566}, "sites": [["Fe", "4a", 0, 0, 0.25], ["Bi", "8h", 0.1651, 0.6651, 0]], "relaxed_in": "r²SCAN", "starting_structure": "a calculated one from the Open Quantum Materials Database"}, "ground_state": {"method": "r²SCAN", "program": "dft", "energy_above_hull_meV_per_atom": 360, "magnetic_order": "antiferromagnetic"}, "notes_on_the_results": {"notes": ["In the calculated order, spins are parallel out to 2.78 Å, and opposed in half of the Fe–Fe pairs at 5.08 Å and in none at 5.57 Å. The real crystal's pattern can be another.", "It isn't an altermagnet, since a translation takes one spin's atoms to the other's, which makes the two spins' bands the same at every k-point. None of the orders that were searched is one.", "The remaining notes are on the crystal's structure and ground state.", "In its magnetic order, a distortion strains the crystal by up to 1.9%, which is averaged out in the structure that is given."]}}